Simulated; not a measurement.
{"formula": "Ti5Ir4Zn", "space_group": "P4/mmm", "property": "plasma frequency and Fermi velocity", "method": {"name": "r²SCAN", "program": "The DFT code and BoltzTraP2 26.3.1", "known_error": "In our tests on 28 metals, its plasma frequencies missed the measured ones by 13% in the median and were mostly too high, most of all in the magnets Fe and FeSn, at 1.7 and 2.6 times the measured."}, "notes": ["BoltzTraP2 interpolated the bands from 840 irreducible k-points. The sums over the Fermi surface are at 300 K, without spin–orbit coupling. The plasma frequency is Drude's, unscreened. All electrons are taken to have one mean free path λ, which isn't calculated. Correlations that make electrons heavier are left out."], "values": {"plasma_frequency_eV": 4.8, "rms_fermi_velocity_1e5_m_per_s": 3.65, "resistivity_times_mean_free_path_1e-16_ohm_m2": 8.45, "lowest_plasma_frequency_eV": 2.66, "highest_plasma_frequency_eV": 5.57, "resistivity_times_mean_free_path_along_best_axis_1e-16_ohm_m2": 6.35, "resistivity_times_mean_free_path_along_worst_axis_1e-16_ohm_m2": 24.8}, "structure": {"cell": {"a": 3.184, "c": 14.773}, "sites": [["Ti", "1a", 0, 0, 0], ["Ti", "2g", 0, 0, 0.1983], ["Ti", "2g", 0, 0, 0.3974], ["Ir", "2h", 0.5, 0.5, 0.0993], ["Ir", "2h", 0.5, 0.5, 0.2988], ["Zn", "1d", 0.5, 0.5, 0.5]], "relaxed_in": "r²SCAN", "starting_structure": "a calculated one from the Alexandria database"}, "ground_state": {"method": "r²SCAN", "program": "dft", "energy_above_hull_meV_per_atom": 80, "magnetic_order": "none"}, "notes_on_the_results": {"notes": ["The plasma frequency is 5.57 eV in the ab plane and 2.66 along c, with a root mean square of 4.80. On their own k-mesh, these sums have 0.99 states per eV and atom at the Fermi level.", "The resistivity times λ is 6.35 × 10⁻¹⁶ Ω m² in the ab plane and 24.8 along c, with a harmonic mean of 8.45."]}, "run_times": {"this_property": ["r²SCAN single point with band energies (10 atoms, 288 k-points, bands at 63 k-points): 21 s on 4 vCPUs (AMD EPYC).", "r²SCAN single point with band energies, 6 runs (10 atoms, 288 k-points): from 11 s (bands at 144 k-points) to 22 s (bands at 840 k-points) on 16 vCPUs (AMD EPYC), summing to 98 s.", "BoltzTraP2, band interpolation and Boltzmann transport, 4 runs (10 atoms, 10 bands): from 5 s (63 irreducible k-points) to 11 s (840 irreducible k-points) on 4 vCPUs (AMD EPYC), summing to 27 s.", "Together these used 29 vCPU-minutes."]}}